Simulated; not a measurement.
{"formula": "TiO2", "space_group": "C2/m", "property": "point defect", "of": {"defect": "Ni on Ti's site", "site": ["Ti", "4i", 0.1007, 0, 0.2097]}, "method": {"name": "r²SCAN supercell at one k-point, searched from several starting structures in PBEsol, relaxed in VASP, given its energies by single points in our DFT code, corrected for its size, and set against HSE06's band edges", "program": "VASP 6.6.1 for the supercells' structures, with our DFT code for their energies, our DFT code for the band edges and the permittivity, our DFT code for the search for higher spins, and pydefect 0.10.1 for the correction", "known_error": "Twenty-nine levels of Ti to Cu, nearly all in tetrahedral semiconductors, were 0.2 eV from measured ones on average, but both in gaps of over 3.5 eV were 0.8 too high; formation energies were 0.5 eV off for Schottky and Frenkel pairs, nearly all in halides, and a like calculation of neutral oxygen vacancies was 0.8 eV off. All those tests but the oxygen vacancies' had VASP's energies for the supercells, and not our DFT code's. For those energies the cells weren't relaxed again in our DFT code, which would usually change the energies only slightly. A capture's relaxation and emission peak are more sensitive to that."}, "notes": ["Where Ni has a partly filled d or f shell, its levels are less sure, since r²SCAN misplaces such a shell.", "The remaining notes are on the crystal's structure and ground state.", "In a wide-gap oxide of Ti, V, Nb, Ta, Mo or W, the gap in r²SCAN is typically 0 to 15% below the measured edge of absorption, by our tests."], "caution": "Some of these results are doubtful; see the notes after them.", "values": {"host_band_gap_eV": 4.38, "stable_charges": null, "transition_levels": [{"charges": "+4/+3", "above_valence_band_eV": null, "below_conduction_band_eV": null}, {"charges": "+3/+2", "above_valence_band_eV": null, "below_conduction_band_eV": null}, {"charges": "+2/0", "above_valence_band_eV": null, "below_conduction_band_eV": null}, {"charges": "0/-1", "above_valence_band_eV": 1.91, "below_conduction_band_eV": 2.47}, {"charges": "-1/-2", "above_valence_band_eV": 2.11, "below_conduction_band_eV": 2.27}], "formation_energy_with_fermi_level_at_valence_band_top_eV": {"+4": null, "+3": -1.07, "+2": null, "0": 2.13, "-1": 4.04, "-2": 6.15}, "formation_energy_with_fermi_level_in_mid_gap_eV": 1.77, "growth_for_these_energies": {"favours_the_defect": "most", "chemical_potentials_from_elements_at_0_K_eV": {"Ni": -1.3, "Ti": -7.77}, "in_equilibrium_with": ["O₂ gas at 1000 K and 1 bar", "solid NiTiO₃ from the Materials Project"]}, "unpaired_electrons": {"+4": 2, "+3": 1, "+2": 0, "0": 0, "-1": 1, "-2": 2}, "capture_of_a_carrier": {"charge_before": -1, "captures": "electron", "zero_phonon_line_eV": 2.27, "relaxation_energy_eV": 0.87, "mean_phonon_energy_meV": 80, "huang_rhys_factor": 10.8, "classical_barrier_to_nonradiative_capture_eV": 0.57, "emission_peak_if_radiative_eV": 1.4, "emission_width_at_300_K_eV": 0.65}}, "structure": {"cell": {"a": 12.187, "b": 3.733, "c": 6.561, "beta": 107.01}, "sites": [["Ti", "4i", 0.1007, 0, 0.2097], ["Ti", "4i", 0.1944, 0, 0.7827], ["O", "4i", 0.0583, 0, 0.8705], ["O", "4i", 0.133, 0, 0.5036], ["O", "4i", 0.264, 0, 0.1531], ["O", "4i", 0.3615, 0, 0.7942]], "relaxed_in": "r²SCAN", "starting_structure": "a calculated one from the Materials Project"}, "ground_state": {"method": "r²SCAN", "program": "our DFT code", "energy_above_hull_meV_per_atom": 0, "magnetic_order": "none"}, "notes_on_the_results": {"notes": ["Charges from +4 to −4 were calculated, in a supercell of 96 atoms whose images lie 9.9 Å apart. There, at one mean-value k-point, away from Γ, VASP relaxed 41 defect structures with PBEsol, and then, with r²SCAN, the best at each charge that the defect held. A relaxation stops, often at its first step in the second functional, once it is predicted to gain under 4 meV more in the first or 8 meV in the second, and that gain is counted. One that runs out of steps may have up to 50 meV left. The size correction (after Kumagai and Oba) uses a static permittivity of 26 to 32 by axis. Of two sites it is on the one that is lowest at a charge of −2, by 0.03 eV in PBEsol. Its other charges were started only there, and on another site its levels may differ.", "Aligned by the mean electrostatic potential, HSE06's valence-band top lies 0.63 eV below r²SCAN's, and its conduction-band bottom 0.57 eV above r²SCAN's, whose gap is 3.18 eV with the supercell's settings. Unless it is said below, a deep level stays put while those edges move, so its depth changes by that edge's shift.", "The formation energies and levels are from single points in our DFT code with r²SCAN, at the same k-point, on the structures that VASP relaxed: the perfect cell's and the defect's at charges of +4, +3, +2, +1, 0, −1, −2 and −4. The elements' energies are our DFT code's too, as the chemical potentials are. The structures, the spins, the orbitals that decide which states count and the relaxation that follows a capture are VASP's. So are r²SCAN's own gap and band edges above, and the energy by which the perfect crystal traps a carrier, which therefore compares only roughly with the energies here.", "At a charge of −2, with two unpaired electrons and 82% of the atoms' spin on one Ni, it has 6 O at 1.92 to 2.18 Å, where Ti had 6 O at 1.85 to 2.13 Å. At a charge of −1, with one unpaired electron and 76% of the atoms' spin on one Ni, it has 6 O at 1.84 to 2.16 Å, where Ti had 6 O at 1.85 to 2.13 Å. At a charge of 0, it has 6 O at 1.86 to 1.90 Å, where Ti had 6 O at 1.85 to 2.13 Å. At a charge of +3, with one unpaired electron and 82% of the atoms' spin on two O, it has 6 O at 1.82 to 1.94 Å, where Ti had 6 O at 1.85 to 2.13 Å, and lies 0.4 Å off the site, and one O atom has moved 1.4 Å off its site. At a charge of +4, with two unpaired electrons and 75% of the atoms' spin on four O, it has 6 O at 1.80 to 1.96 Å, where Ti had 6 O at 1.85 to 2.13 Å, and lies 0.4 Å off the site, and one O atom has moved 1.4 Å off its site.", "Where a closed shell's last filled and first empty orbitals lay close in energy and were at least partly localised, our DFT code relaxed it in r²SCAN both without spin and as a triplet. For the charge of +4, where they lay 0.06 eV apart, the triplet was then relaxed in VASP too, and there it lies 0.49 eV lower than the closed shell, and so takes its place. No state with opposed spins and no net moment was sought.", "At a charge of −1 the defect can capture an electron from the conduction-band bottom, which frees 2.27 eV. The atoms then move, by 1.5 amu^½ Å in mass-weighted distance, and give 0.87 eV to phonons, so the emission peaks at 1.40 eV. Of that relaxation, 0.28 eV is the correction for the cell's size, mostly for the ions' polarisation beyond it. The motion and its forces are only those within the cell. By the forces that set off that motion, the phonons' mean energy is 80 meV, and so the Huang–Rhys factor is 11. That makes the band 0.62 eV wide at half its height in the cold, and 0.65 eV at 300 K. The two states' parabolas cross 0.57 eV up, which is the classical barrier to capture without light. Any error in HSE06's gap passes into these energies. Stiff modes rule the phonons' mean energy, so the Huang–Rhys factor is a lower bound. This isn't the light of a transition within Ni's own d or f shells, which wasn't calculated. In our tests in GaN, this method's emission peaks were 0.15 to 0.9 eV too low.", "This method gives each carrier all of its band edge's move from r²SCAN to HSE06, or none of it, though a carrier may really take a part. Carriers that several atoms near the defect share are given none, which may leave the calculated state too low at a charge of +4, +3 and +1. Carriers in a wide orbital are given all of it, which raises the calculated state by 1.1 eV at a charge of −4, and may be too much. So the energy at a charge of +4, +1 or −4 turns on that, and isn't settled. That leaves the list of stable charges and the level (+4/+3) unsettled.", "The closed shell at a charge of +2 came out unstable beside a stable open one, from whose structure it wasn't started. So a lower form or spin of it may have been missed, and its energy and levels aren't settled.", "These numbers aren't settled, and are only for information. The charges that came out stable are +4, +3, 0, −1 and −2. With the Fermi level at the valence-band top, the formation energy came out at −1.72 eV at a charge of +4, 0.30 eV at +2, 1.27 eV at +1 and 16.58 eV at −4. Counted from the valence-band top, the runs put the level (+4/+3) at 0.65 eV and the level (+3/0) at 1.07 eV.", "O₂ is taken as no richer than at 1000 K and 1 bar, and all else is at 0 K. With the Fermi level less than 0.36 eV above the valence-band top, or less than 1.31 eV below the conduction-band bottom, its energy is below zero, so it would form until it had pushed the Fermi level back.", "By this method, the last hole at a charge of +4 is bound hardly more deeply, if at all, than one that traps itself in the perfect crystal, which gains 0.63 eV with its self-interaction avoided. So it may belong or pass to the host, and that charge may not be stable. The charge −1 is stable by only 0.10 eV, which is within this method's error, so it may not be stable at all. Its structure at a charge of +2 isn't described here, and may differ by bonds that are broken or made. No charge more positive than +4 was calculated, though it may reach one, so a level may be missing, and the formation energy too high. Only the nearest neighbours are listed, so longer bonds may be left out. In such a compound of Ti, HSE06's gap may be too wide as well as too narrow, and the levels' depths err with it. The edges' error also passes into the formation energies of charged states, and of those with a shallow or localised carrier.", "Another form of this crystal is 2 meV per atom lower, so this one may be unstable to a distortion that this supercell can't hold."]}, "run_times": {"this_property": ["Our DFT code, r²SCAN single point, 10 runs: from 7 s (12 atoms, 72 k-points) to 3.0 min (96 atoms, 1 k-point, spin-polarised, charged cell) on 4 vCPUs, summing to 15 min.", "Our DFT code, HSE06 single point with band energies (12 atoms, 36 k-points, bands at 6 k-points): 52 s on 16 vCPUs (AMD EPYC).", "Our DFT code, r²SCAN single point with band energies (12 atoms, 135 k-points, bands at 4 k-points): 7 s on 4 vCPUs (AMD EPYC).", "Our DFT code, r²SCAN DFPT Γ-point phonons, permittivity and Born charges with their ground state (12 atoms, 72 k-points, further k-points of its own for the field's response): 17 s on 16 vCPUs (AMD EPYC).", "pydefect, finite-size charge corrections, 53 runs: 2 to 5 s each on 4 vCPUs, summing to 2.5 min.", "Our DFT code, r²SCAN relaxation of a supercell's atoms, to compare its spins, 2 runs (96 atoms, 1 k-point): 2.1 min (3 steps) and 5.9 min (spin-polarised, 5 steps) on 4 vCPUs (Intel Xeon).", "Its runs, timed or not, include those on the perfect crystal, and any on an element, but not those behind its hull of competing phases."]}}